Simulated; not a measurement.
{"formula": "Yb2RuH6", "space_group": "Fm-3m", "property": "lattice thermal conductivity", "of": {"temperature_K": 600}, "method": {"name": "the phonons' Boltzmann equation with three-phonon, four-phonon and isotope scattering but none by electrons, and wave-like tunnelling between branches, on forces from r²SCAN", "program": "The DFT code, phono3py 4.13 and FourPhonon 1.3, with our own scripts for the force constants", "known_error": "In our tests near 300 K, some in PBEsol, crystals that were too anharmonic for this method or had imaginary modes came out at 0.3 to 4 times the measured value."}, "notes": ["The crystal is taken as perfectly ordered, and any mixing of its elements on one kind of site, as in a solid solution, would usually lower the conductivity, and greatly if their masses differ widely.", "In r²SCAN the crystal has no gap, or one of under 0.1 eV. Heat that electrons carry, which is most of a good metal's, is left out, and so is their scattering of phonons. In our test, InAs, InSb and black phosphorus, whose calculated gaps are under 0.1 eV, came within 13% of their measured conductivities. Cu, TiC and θ-TaN came within 15% of the lattice's part in published calculations that have that scattering, but W was 4 times as high. Al was about 2 to 3.5 times as high as published even without it. TiN, HfN, TaC and NbC, which were checked for their high values, were 4 to 9 times as high as published lattice parts.", "The supercells' electrons are smeared by 0.2 eV, which weakens any anomaly that comes from the Fermi surface.", "Wavevectors q are in the reciprocal axes of the conventional cell.", "The values leave out spin–orbit coupling.", "The remaining notes are on the crystal's structure and ground state.", "r²SCAN binds trivalent Yb too weakly, by about 0.6 eV for each Yb atom beyond its usual error, and divalent YbCl₂ by 0.4, in our tests against measurement."], "caution": "Some of these results are doubtful; see the notes after them.", "values": {"conductivity_W_per_m_K": null}, "structure": {"cell": {"a": 7.127}, "sites": [["Yb", "8c", 0.25, 0.25, 0.25], ["Ru", "4a", 0, 0, 0], ["H", "24e", 0.2407, 0, 0]], "relaxed_in": "r²SCAN", "starting_structure": "a calculated one from the Materials Project"}, "ground_state": {"method": "r²SCAN", "program": "dft", "energy_above_hull_meV_per_atom": 0, "magnetic_order": "none"}, "notes_on_the_results": {"notes": ["The conductivity isn't settled, since the calculation gives its phonons a mean width of 15.7% of their frequencies, counting none as over 100%, which is too wide for the method, whose limit is 8%. That width may be the method's error, since the crystal has stiff bonds, with phonons up to 1770 cm⁻¹, and where such bonds swing, as in a molecular ion, this method can overstate four-phonon scattering. Without four-phonon scattering, whose calculated rates are unsure once they are so high, the mean width would be 3.7%. The fitted force constants give no imaginary phonon.", "The solution itself came to 3.11 W/(m K), as a mean over directions. That and the figures below may be far off, and count as no values. In our tests, crystals that were too anharmonic mostly came out at 0.4 to 0.9 times their measured conductivities, but CuI at 4 times. The force constants were fitted to the forces in 56 randomly displaced supercells, without the long-range forces of Born charges, which need a gap.", "The heat capacity is 3.06 MJ/(m³ K). In displacements as large as classical thermal motion's, the cubic forces are 27% of the harmonic ones. The strongest bonds set that figure, which says little of a loosely held atom. Over all the modes, most of which carry little heat, the phonons' widths are on average 15.7% of their frequencies, and would be 3.7% without four-phonon scattering. Four-phonon collisions make 19% of the scattering of those that carry the heat.", "Half of the heat is carried by phonons below 57 cm⁻¹, and nine tenths below 103, in a spectrum that reaches 1770 and whose widest gap runs from 873 to 1505. Half is carried by free paths of over 20 nm, in modes that hold 1.1% of the heat capacity. Half is carried by phonons that are faster than 2.2 km/s, and half by those that live longer than 8.1 ps. These medians follow whichever modes still carry the heat, so more scattering can raise them.", "By frequency, in steps of 20 cm⁻¹ from zero, the shares of the heat are 8, 22, 25, 20, 13 and 8%, with 3% above 120. By branch, counted from the lowest at each wavevector, the first 6 carry 15, 32, 34, 7, 2 and 8%, and the other 21 together 3%.", "These are the 8 modes with the largest shares of the heat on this mesh of 1,331 wavevectors, each with its number of equivalent wavevectors, its frequency, speed and lifetime, and their joint share: branch 3 at q = (2/11, 0, 0), ×6, 34 cm⁻¹, 3.9 km/s, 32 ps, 6.5%; branch 2 at q = (2/11, 2/11, 0), ×12, 30 cm⁻¹, 2.4 km/s, 46 ps, 5.8%; branch 3 at q = (3/11, 1/11, 1/11), ×24, 53 cm⁻¹, 3.4 km/s, 12 ps, 5.7%; branch 2 at q = (1/11, 1/11, 1/11), ×8, 18 cm⁻¹, 2.4 km/s, 32 ps, 3.5%; branch 1 at q = (1/11, 1/11, 1/11), ×8, 18 cm⁻¹, 2.4 km/s, 32 ps, 3.5%; branch 3 at q = (1/11, 1/11, 1/11), ×8, 28 cm⁻¹, 3.6 km/s, 13 ps, 3.3%; branch 2 at q = (3/11, 3/11, 1/11), ×24, 45 cm⁻¹, 2.2 km/s, 17 ps, 2.9%; branch 3 at q = (4/11, 2/11, 0), ×24, 69 cm⁻¹, 3.0 km/s, 8.4 ps, 2.8%. The modes nearest Γ also stand for the longer waves that the mesh misses, so their shares, and those of the lowest frequencies, depend on the mesh. The four-phonon rates are sampled at random, so the lifetime and share of a mode that is scattered mostly that way can be far off.", "It would be 35% higher without four-phonon scattering, 1% higher with one isotope of each element, and 2% lower by relaxation times, which treat every collision as resisting the flow. Tunnelling between modes gives 14% of it, or 0.44 W/(m K), which is left out of the shares of the heat above. Our own correction for the longest sound waves, which phono3py's mesh samples poorly, gives 9% of the conductivity. In grains of 100 nm, whose walls scatter every phonon, it is 2.48 W/(m K), or 80% as much. That includes 0.44 W/(m K) of tunnelling, which was calculated again with the walls' scattering added to the modes' widths. Of the heat in those grains, tunnelling aside, half is carried below 64 cm⁻¹ and nine tenths below 106, and the lowest three branches carry 76%. Tunnelling isn't calculated again for the mean values without four-phonon scattering and with one isotope of each element, but is held at 0.44 W/(m K).", "By the fitted force constants, the lowest optical mode at Γ is 100 cm⁻¹, with 100% of its kinetic energy on Yb; and the lowest mode of the waves that double the cell, at X, is 65 cm⁻¹, moving the atoms mostly along the wavevector, with 100% of its kinetic energy on Yb. A mode can be low because its atoms are heavy, so these shares needn't show which atom is held most loosely.", "At 600 K its phonons are strongly damped. Heat then also shifts their frequencies, which is left out, and can change the value by a third or more. The widths and the four-phonon share may be too high, and the conductivity too low, since the crystal has stiff bonds, with phonons up to 1770 cm⁻¹, and where such bonds swing, as in a molecular ion, this method can overstate four-phonon scattering. Hydrogen's zero-point motion is large, and its effect on the force constants is left out. In our test, r²SCAN gave LiH 1.5 times its measured conductivity, and NaH 3 times a pressed pellet's.", "A separate calculation of its harmonic spectrum, by frozen waves, found no imaginary mode at its own wavevectors.", "The remaining notes are on the crystal's structure and ground state.", "r²SCAN puts ytterbium's filled 4f states too high, which often closes a gap. In that functional the crystal's electrons nearly fill whole bands, so the real one may well be a semiconductor.", "Spin–orbit coupling takes the ground state's density of states at the Fermi level from 0.32 to 1.13 per eV per atom. So large a change may come from a sharp peak, and is then unreliable."]}, "run_times": {"this_property": ["Drawing of randomly displaced supercells: 1 s on 4 vCPUs (AMD EPYC).", "r²SCAN single point, 60 runs: from 9 s (27 atoms, 60 k-points) to 36 s (45 atoms, 80 k-points) on 16 vCPUs (AMD EPYC), summing to 18 min.", "phono3py and FourPhonon, phonon Boltzmann transport with three-phonon scattering and randomly sampled four-phonon processes, after a fit of force constants to given forces (9 atoms, 1,331 three-phonon q-points): 70 s on 16 vCPUs (AMD EPYC).", "Together these used 5.1 vCPU-hours."]}}